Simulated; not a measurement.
{"subject": "A step of wet etching: the Si–H bond of Si(SiH₃)₃–H, attacked in water by F⁻, with 2 further water molecules", "context": "The cluster is a free molecule that stands for one site of silicon, with no lattice to hold it. The etchant is met in ammonium fluoride and buffered HF. Clusters and etchants are crossed systematically, so this needn't be a workable etch, and one step's rate isn't a film's etch rate.", "cluster_smiles": "[SiH3][Si:1]([SiH3])([SiH3])[H:2]", "etchant_smiles": "[F-:3]", "numbered_atoms": "1 is the centre, 2 leaves it, and 3 or an atom like it attacks. Protons on N, O, S and halogens are free to move, so the names are of the starting forms.", "total_charge": -1, "method": {"search": "A learned potential (OrbMol-v2), with a correction for the solvent that we fitted to DFT, searched at random for the complexes, intermediates and saddles, with protons passing directly or by way of the other molecules. It kept only paths on which the named etchant breaks the named bond, though a water may bind the centre too, and which leave the cluster's other bonds whole. So an attack by another of the molecules, on another bond or on a capping group may be faster. Most of that search ran on a quicker network that we taught to copy the potential, which then refined the lowest. All structures are closed shells, so no path by way of radicals, or of the solid's own electrons and holes, was searched.", "structures_and_vibrations": "B3LYP-D4 in PySCF, in a C-PCM continuum of water with SMD's radii (but at least 2 Å for metals), then converged the lowest candidates, followed each saddle downhill to both its ends by relaxations in short steps, and gave the vibrations, by differences of its forces. Its basis is def2-SVP on H to F, and def2-TZVP on heavier atoms without the main groups' f functions, with diffuse functions on N, chalcogens and halogens. Every structure, vibration and energy here is from DFT or beyond. ", "energies": "Final energies are single points by PySCF, in the def2-TZVPD basis with density fitting, in SMD's continuum of water at 25 °C, with SMD18's radii for Br and I and at least 2 Å for each metal. Elements past Kr have def2's scalar-relativistic core potentials, and there is no other relativity, no spin–orbit coupling and no counterpoise correction. The second continuum is C-PCM, with 1.2 times the van der Waals radii (1.32 Å for H, and at least 2.4 Å for metals) and no surface tensions. The values in a vacuum are on the same structures. There most ions with two or more negative charges don't bind their last electrons, which only the basis holds in. CCSD(T) is a composite estimate of its basis limit in a vacuum, with ωB97M-V's solvation energy added: Hartree–Fock in quadruple zeta, MP2's correlation extrapolated from triple and quadruple zeta (both by PySCF), and Psi4's DLPNO-CCSD(T) less its local MP2 in triple zeta, with its normal cut-offs, but for a tight one on pairs and looser ones on triples. The bases are jun-cc-pV(n+d)Z for H, B to F and Al to Cl, cc-pwCVnZ for the d block, and aug-cc-pwCVnZ less its highest diffuse shell for the heavier p block, with core potentials from Cu on. The d block's outer cores and the heavier p block's d shells are correlated, and other cores are frozen. On 14 small reactions of ours, the local approximation was 0.014 eV (0.6% of their mean size) from canonical CCSD(T) on average, and at most 0.04 eV (3%), and bound every complex a little too weakly.", "charges_and_bond_orders": "Charges, Wiberg's bond orders (both in intrinsic atomic orbitals) and frontier levels are ωB97M-V's in SMD. Atoms are numbered by their lines in that point's own structure, and angles are in degrees.", "free_energies": "A free energy adds to each method's energy the zero-point and thermal terms of a rigid rotor and harmonic oscillator, with Grimme's free-rotor entropy for soft modes, at 1 mol/L. Each state is the lowest arrangement that was found for it, with no symmetry number or entropy of conformers, so values are for one bond. Changes of conformer and of hydrogen bonds, the moves of protons away from an intermediate's centre or within the reactants' and products' complexes, and a metal's uptake of water are all taken to be fast.", "barriers_and_rates": "The barrier is the largest rise in free energy along the path, from the separate reactants, their complex, or any intermediate that is reached before that rise's top. B3LYP-D4, with estimated thermal terms, judges which minima off the path are so reached. But where such a minimum seemed deep enough to raise the barrier, and its way in lay within about 30 kJ/mol of that top, ωB97M-V at 25 °C settles it for all methods. Every method's barrier is along the path that is lowest by ωB97M-V, which needn't be its own lowest. Rates are Eyring's, with no tunnelling or recrossing. The continuum is that of pure water at 25 °C at every temperature, which is a rough stand-in for a hot or concentrated bath, and its own entropy is counted in the energy. Bringing molecules together costs a gas's entropy here, so a barrier from the separate reactants probably grows too fast with temperature, by roughly 15 kJ/mol in 100 K, and these rates give no reliable activation energy."}, "known_errors": "These calculations missed their check against measurements, in every method. On 31 measured rates of molecules in water, ωB97M-V's barriers are 13 kJ/mol (17%) off on average, which is over a hundredfold in rate. It orders 49 of 53 clearly different pairs of molecules' rates rightly, but its differences are about as far off as the measured ones are large. Against 19 etch rates of Si, Ge and their compounds, each taken as one site's barrier, it's 27 kJ/mol (30%) off, and orders only 16 of 21 clear pairs rightly, so it doesn't predict selectivities. Its 22 activation energies are 30 kJ/mol (51%) too low on average. No molecule tested an oxidation, fluoride's attack on Si, or any bond of Si or Ge but Si–O, and nothing tested HfO₂, ZrO₂, a low-k film or any III–V compound but AlN. For Si–Si and Si–H bonds, ωB97M-V's barriers are 4 kJ/mol (5%) off on average against five etch rates of silicon, in baths with no oxidant. In our own tests, three new searches in place of the one, with an earlier and less thorough way of following them up, moved 102 barriers by 4 kJ/mol (6%) on average, 13 of them by over 10, and by at most 26. Converging and vibrating the structures again in a triple-zeta basis on every atom moved 21 smaller cases' barriers by 1.2 kJ/mol (1.4%) on average, and by at most 4. The forces leave out the grid's response. Adding it, on a finer grid, moved 34 structures' free energies by 0.3 kJ/mol on average (0.4% of a typical barrier), and by at most 3.", "separate_reactants": {"about": "The zero of every level is the cluster alone at 1 mol/L, and the etchant together with its waters at 1 mol/L, each in the continuum.", "cluster": {"centre": "Si2", "centre's_charge": -0.0, "centre's_neighbours": [{"atoms": "Si2–H8", "group": "H, which leaves", "length_ang": 1.491, "bond_order": 0.96, "charge": -0.09}, {"atoms": "Si2–Si1", "group": "SiH₃", "length_ang": 2.346, "bond_order": 1.0, "charge": 0.41, "angle_from_the_leaving_atom": 109}, {"atoms": "Si2–Si3", "group": "SiH₃", "length_ang": 2.346, "bond_order": 1.0, "charge": 0.41, "angle_from_the_leaving_atom": 109}, {"atoms": "Si2–Si4", "group": "SiH₃", "length_ang": 2.346, "bond_order": 1.0, "charge": 0.41, "angle_from_the_leaving_atom": 109}], "highest_filled_eV": -9.767, "lowest_empty_eV": 1.078}, "etchant_with_its_waters": {"molecules": "F⁻ + 2 H₂O", "highest_filled_eV": -10.877, "imaginary_modes_counted_as_real_per_cm": ["32i"]}}, "mechanism": "associative: the centre takes a new group, and the bond breaks afterwards", "lowest_path_found": [{"point": "the reactants' complex", "molecules": "Si₄H₁₀ + F⁻ + 2 H₂O", "free_energy_at_25_C_kJ_per_mol": {"ωB97M-V": 25.9, "PBE0-D3(BJ)": 34.7, "r²SCAN-D4": 27.9, "LC-ωPBE-D3(BJ)": 32.7, "CCSD(T)": 32.1, "ωB97M-V in C-PCM": 30.3}, "energy_without_thermal_terms_by_ωB97M-V_kJ_per_mol": -30.2, "centre": "Si2", "centre's_charge": 0.04, "centre's_neighbours": [{"atoms": "Si2–H5", "group": "H, which leaves", "length_ang": 1.499, "bond_order": 0.93, "charge": -0.14}, {"atoms": "Si2–Si1", "group": "SiH₃", "length_ang": 2.341, "bond_order": 1.0, "charge": 0.42, "angle_from_the_leaving_atom": 108}, {"atoms": "Si2–Si3", "group": "SiH₃", "length_ang": 2.341, "bond_order": 1.0, "charge": 0.42, "angle_from_the_leaving_atom": 108}, {"atoms": "Si2–Si4", "group": "SiH₃", "length_ang": 2.339, "bond_order": 1.0, "charge": 0.43, "angle_from_the_leaving_atom": 108}]}, {"point": "saddle 1", "what": "Between the two ends of its descents, Si2–F6 forms.", "unstable_mode_per_cm": "90i", "that_mode_mostly_changes": ["Si2–F6"], "free_energy_at_25_C_kJ_per_mol": {"ωB97M-V": 50.0, "PBE0-D3(BJ)": 56.8, "r²SCAN-D4": 52.5, "LC-ωPBE-D3(BJ)": 60.6, "CCSD(T)": 60.1, "ωB97M-V in C-PCM": 48.7}, "energy_without_thermal_terms_by_ωB97M-V_kJ_per_mol": -5.9, "centre": "Si2", "centre's_charge": 0.23, "centre's_neighbours": [{"atoms": "Si2–H5", "group": "H, which leaves", "length_ang": 1.487, "bond_order": 0.93, "charge": -0.13}, {"atoms": "Si2–Si1", "group": "SiH₃", "length_ang": 2.412, "bond_order": 0.89, "charge": 0.25, "angle_from_the_leaving_atom": 97}, {"atoms": "Si2–Si3", "group": "SiH₃", "length_ang": 2.34, "bond_order": 0.97, "charge": 0.39, "angle_from_the_leaving_atom": 119}, {"atoms": "Si2–Si4", "group": "SiH₃", "length_ang": 2.34, "bond_order": 0.98, "charge": 0.38, "angle_from_the_leaving_atom": 118}, {"atoms": "Si2–F6", "group": "F", "length_ang": 2.135, "bond_order": 0.16, "charge": -0.72, "hydrogen_bonds_accepted": 1, "angle_from_the_leaving_atom": 82}]}, {"point": "intermediate 1", "what": "an adduct", "molecules": "Si₄H₁₀F⁻ + 2 H₂O", "free_energy_at_25_C_kJ_per_mol": {"ωB97M-V": 40.1, "PBE0-D3(BJ)": 47.9, "r²SCAN-D4": 42.5, "LC-ωPBE-D3(BJ)": 52.0, "CCSD(T)": 49.8, "ωB97M-V in C-PCM": 38.2}, "energy_without_thermal_terms_by_ωB97M-V_kJ_per_mol": -14.3, "centre": "Si2", "centre's_charge": 0.25, "centre's_neighbours": [{"atoms": "Si2–H5", "group": "H, which leaves", "length_ang": 1.58, "bond_order": 0.74, "charge": -0.28}, {"atoms": "Si2–Si1", "group": "SiH₃", "length_ang": 2.34, "bond_order": 0.97, "charge": 0.37, "angle_from_the_leaving_atom": 89}, {"atoms": "Si2–Si3", "group": "SiH₃", "length_ang": 2.34, "bond_order": 0.97, "charge": 0.37, "angle_from_the_leaving_atom": 89}, {"atoms": "Si2–Si4", "group": "SiH₃", "length_ang": 2.339, "bond_order": 0.97, "charge": 0.38, "angle_from_the_leaving_atom": 89}, {"atoms": "Si2–F6", "group": "F", "length_ang": 1.928, "bond_order": 0.25, "charge": -0.69, "hydrogen_bonds_accepted": 1, "angle_from_the_leaving_atom": 180}], "imaginary_modes_counted_as_real_per_cm": ["12i"]}, {"point": "saddle 2", "what": "Between the two ends of its descents, Si2–H5 breaks and H19 moves from O7 to H5.", "unstable_mode_per_cm": "178i", "that_mode_mostly_changes": ["O7–H19", "Si2–H5"], "free_energy_at_25_C_kJ_per_mol": {"ωB97M-V": 99.8, "PBE0-D3(BJ)": 103.0, "r²SCAN-D4": 92.0, "LC-ωPBE-D3(BJ)": 108.3, "CCSD(T)": 109.2, "ωB97M-V in C-PCM": 109.5}, "energy_without_thermal_terms_by_ωB97M-V_kJ_per_mol": 63.6, "centre": "Si2", "centre's_charge": 0.51, "centre's_neighbours": [{"atoms": "Si2–H5", "group": "H₂, which leaves", "length_ang": 2.419, "bond_order": 0.05, "charge": -0.14}, {"atoms": "Si2–Si1", "group": "SiH₃", "length_ang": 2.358, "bond_order": 0.97, "charge": 0.38, "angle_from_the_leaving_atom": 82}, {"atoms": "Si2–Si3", "group": "SiH₃", "length_ang": 2.358, "bond_order": 0.97, "charge": 0.38, "angle_from_the_leaving_atom": 71}, {"atoms": "Si2–Si4", "group": "SiH₃", "length_ang": 2.357, "bond_order": 0.97, "charge": 0.39, "angle_from_the_leaving_atom": 72}, {"atoms": "Si2–F6", "group": "F", "length_ang": 1.667, "bond_order": 0.56, "charge": -0.61, "hydrogen_bonds_accepted": 0, "angle_from_the_leaving_atom": 174}], "other_changing_bonds": [{"atoms": "H5–H19", "length_ang": 0.859, "bond_order": 0.8}, {"atoms": "O7–H19", "length_ang": 1.735, "bond_order": 0.13}]}, {"point": "the products' complex", "molecules": "Si₄H₁₀OF⁻ + H₂ + H₂O", "free_energy_at_25_C_kJ_per_mol": {"ωB97M-V": -7.8, "PBE0-D3(BJ)": 13.3, "r²SCAN-D4": -2.9, "LC-ωPBE-D3(BJ)": 4.4, "CCSD(T)": 4.2, "ωB97M-V in C-PCM": -9.0}, "energy_without_thermal_terms_by_ωB97M-V_kJ_per_mol": -46.4, "centre": "Si2", "centre's_charge": 0.55, "centre's_neighbours": [{"atoms": "Si2–H5", "group": "H₂, which leaves", "length_ang": 3.541, "bond_order": 0, "charge": 0.0}, {"atoms": "Si2–Si1", "group": "SiH₃", "length_ang": 2.333, "bond_order": 0.97, "charge": 0.41}, {"atoms": "Si2–Si3", "group": "SiH₃", "length_ang": 2.34, "bond_order": 0.95, "charge": 0.37}, {"atoms": "Si2–Si4", "group": "SiH₃", "length_ang": 2.339, "bond_order": 0.95, "charge": 0.37}, {"atoms": "Si2–F6", "group": "F", "length_ang": 2.341, "bond_order": 0.14, "charge": -0.72, "hydrogen_bonds_accepted": 1}, {"atoms": "Si2–O8", "group": "OH", "length_ang": 1.723, "bond_order": 0.64, "charge": -0.94, "hydrogen_bonds_accepted": 0}]}], "barrier": {"at_25_C_kJ_per_mol": {"ωB97M-V": 99.8, "PBE0-D3(BJ)": 103.0, "r²SCAN-D4": 92.0, "LC-ωPBE-D3(BJ)": 108.3, "CCSD(T)": 109.2, "ωB97M-V in C-PCM": 109.5}, "range_over_the_methods_kJ_per_mol": 17.5, "that_range_as_percent_of_ωB97M-V's_barrier": 18, "by_ωB97M-V_it_runs": "from the separate reactants to saddle 2", "its_parts_by_ωB97M-V_kJ_per_mol": {"energy_in_a_vacuum": 24.4, "the_continuum": 39.2, "zero_point_energy": -12.6, "thermal_enthalpy": 1.6, "minus_T_times_entropy": 47.3}, "the_same_rise_by_the_structures'_B3LYP-D4_kJ_per_mol": 114.8}, "rates": [{"celsius": 25, "barrier_by_ωB97M-V_kJ_per_mol": 99.8, "log10_of_the_rate_per_second_with_1_mol_per_L_of_etchant": {"ωB97M-V": -4.7, "PBE0-D3(BJ)": -5.3, "r²SCAN-D4": -3.3, "LC-ωPBE-D3(BJ)": -6.2, "CCSD(T)": -6.3, "ωB97M-V in C-PCM": -6.4}, "log10_of_the_dilute_rate_constant_from_the_separate_reactants_by_ωB97M-V_L_per_mol_s": -4.7}, {"celsius": 80, "barrier_by_ωB97M-V_kJ_per_mol": 108.5, "log10_of_the_rate_per_second_with_1_mol_per_L_of_etchant": {"ωB97M-V": -3.2, "PBE0-D3(BJ)": -3.7, "r²SCAN-D4": -2.0, "LC-ωPBE-D3(BJ)": -4.4, "CCSD(T)": -4.6, "ωB97M-V in C-PCM": -4.6}}], "net_reaction": {"about": "That bond's reaction with the neutral reagent, between separate molecules in the continuum with no explicit water, each at 1 mol/L but for water, which is pure. Against eight measured equilibria, ωB97M-V's net reactions are 28 kJ/mol (109%) too favourable for the four in which HF replaces a borate's OH, and 6 (47%) off on average for the rest. Against the NBS tables (Wagman et al., J. Phys. Chem. Ref. Data 11, Suppl. 2, 1982), ωB97M-V in SMD hydrates a lone HF 14 kJ/mol (43%) too weakly, and a water 4 kJ/mol (16%) too strongly, which by itself makes the side with HF too high.", "smiles": "F + [SiH3][SiH]([SiH3])[SiH3] >> F[Si]([SiH3])([SiH3])[SiH3] + [H][H]", "free_energy_at_25_C_kJ_per_mol": {"ωB97M-V": -65.8, "PBE0-D3(BJ)": -56.1, "r²SCAN-D4": -70.6, "LC-ωPBE-D3(BJ)": -60.0, "CCSD(T)": -62.2, "ωB97M-V in C-PCM": -70.2}, "energy_without_thermal_terms_by_ωB97M-V_kJ_per_mol": -60.6}, "starts_in_the_search": 9324, "series": ["Si–H, with H or SiH₃ on the centre, in which what changes is the number of SiH₃ groups on the centre", "Si–H, with OH or SiH₃ on the centre, in which what changes is the number of SiH₃ groups on the centre", "Si–H, with F or SiH₃ on the centre, in which what changes is the number of SiH₃ groups on the centre", "Si–H, with SiH₃ or GeH₃ on the centre, in which what changes is the number of GeH₃ groups on the centre", "M–H with three M′H₃ groups, in which what changes is the elements M and M′", "Si–H, with SiH₃ or OSiH₃ on the centre, in which what changes is the number of OSiH₃ groups on the centre", "Si(SiH₃)₃–H with each etchant"], "structures_ang": {"the separate cluster": ["Si -0.854 -2.035 -0.219", "Si -0.554 0.232 0.304", "Si -0.176 1.452 -1.663", "Si 1.281 0.477 1.745", "H 0.366 -2.557 -0.890", "H -1.093 -2.835 1.012", "H -2.010 -2.222 -1.136", "H -1.780 0.748 0.977", "H 1.048 0.942 -2.337", "H 0.017 2.896 -1.365", "H -1.322 1.314 -2.602", "H 1.491 1.907 2.096", "H 1.077 -0.292 3.001", "H 2.510 -0.028 1.078"], "the reactants' complex": ["Si 1.189 1.399 1.710", "Si -0.100 -0.549 1.545", "Si 1.088 -2.218 0.412", "Si -2.138 -0.114 0.483", "H -0.381 -1.039 2.933", "F 0.331 0.352 -1.023", "O -0.216 -0.987 -3.144", "O -0.061 2.762 -1.814", "H 2.470 1.280 0.966", "H 0.456 2.587 1.196", "H 1.540 1.694 3.131", "H 0.303 -2.774 -0.721", "H 1.404 -3.363 1.317", "H 2.384 -1.717 -0.115", "H -3.282 -0.405 1.400", "H -2.272 1.312 0.087", "H -2.336 -0.968 -0.716", "H -0.007 -0.486 -2.300", "H -0.366 -1.898 -2.856", "H 0.089 1.828 -1.479", "H -0.096 3.305 -1.013"], "saddle 1": ["Si -0.163 -2.527 1.910", "Si -0.742 -0.333 1.092", "Si -1.664 -0.967 -0.964", "Si 1.441 0.508 1.107", "H -1.644 0.036 2.216", "F -1.370 1.569 0.354", "O -0.206 2.805 -1.569", "O 1.631 1.232 -2.867", "H 0.369 -2.557 3.311", "H 0.886 -3.212 1.087", "H -1.317 -3.485 1.920", "H -1.456 -2.415 -1.263", "H -1.085 -0.208 -2.105", "H -3.137 -0.740 -0.975", "H 2.174 -0.035 -0.074", "H 2.186 0.038 2.311", "H 1.567 1.990 1.062", "H 0.228 3.573 -1.169", "H -0.655 2.331 -0.806", "H 1.979 0.612 -2.209", "H 0.978 1.782 -2.368"], "intermediate 1": ["Si 1.474 -1.603 0.391", "Si 0.666 0.282 -0.738", "Si -0.388 1.997 0.454", "Si 1.048 0.529 -3.033", "H 2.052 0.989 -0.463", "F -1.019 -0.590 -1.079", "O -1.000 -0.781 3.260", "O -2.493 -1.250 0.989", "H 1.991 -1.219 1.737", "H 0.521 -2.730 0.601", "H 2.642 -2.169 -0.350", "H 0.048 3.331 -0.055", "H 0.027 1.948 1.889", "H -1.879 2.003 0.450", "H 2.299 -0.187 -3.424", "H 1.276 1.967 -3.364", "H -0.022 0.045 -3.953", "H -1.525 -0.915 2.434", "H -0.483 0.020 3.094", "H -3.270 -0.671 0.969", "H -1.962 -0.997 0.190"], "saddle 2": ["Si -0.778 0.968 -1.703", "Si 0.846 -0.659 -1.177", "Si 2.881 0.274 -0.435", "Si 0.039 -2.392 0.202", "H 0.516 0.245 1.042", "F 1.203 -1.394 -2.631", "O -1.226 1.931 1.962", "O -3.141 0.215 1.876", "H -0.373 2.310 -1.215", "H -2.099 0.621 -1.122", "H -0.917 1.029 -3.184", "H 2.743 1.736 -0.210", "H 3.334 -0.363 0.829", "H 3.927 0.056 -1.471", "H -1.347 -2.107 0.654", "H 0.027 -3.666 -0.569", "H 0.902 -2.575 1.397", "H -2.378 0.909 1.882", "H -0.063 0.813 1.323", "H -1.286 2.556 1.224", "H -2.811 -0.509 1.325"], "the products' complex": ["Si -0.843 -2.647 0.659", "Si -0.038 -0.465 0.840", "Si -1.594 1.157 0.191", "Si 2.052 -0.153 -0.161", "H 1.163 2.846 1.197", "F -0.379 -0.836 -1.446", "O -0.251 0.670 -3.519", "O 0.177 -0.305 2.542", "H -0.971 -3.321 1.988", "H -2.196 -2.688 0.040", "H 0.059 -3.505 -0.156", "H -2.837 0.549 -0.360", "H -1.045 2.074 -0.846", "H -2.023 2.025 1.331", "H 2.038 0.962 -1.145", "H 3.118 0.181 0.834", "H 2.519 -1.377 -0.870", "H 1.194 2.609 1.920", "H -0.358 1.573 -3.188", "H -0.297 0.096 -2.697", "H 0.510 0.553 2.845"]}, "run_times": ["search by a learned potential (OrbMol-v2) plus a model of solvation, 3 runs (14 to 21 atoms): 19 to 1,043 s each on 16 vCPUs (AMD EPYC).", "convergence of saddles, with the descents to their ends, by B3LYP-D4 in C-PCM water, in PySCF, 2 runs (21 atoms): 399 to 478 s each on 8 vCPUs (AMD EPYC).", "relaxation of the lowest candidates by B3LYP-D4 in C-PCM water, in PySCF, 4 runs (21 atoms): 21 to 353 s each on 8 vCPUs (AMD EPYC, Intel Xeon).", "vibrations by B3LYP-D4 in C-PCM water, in PySCF, 7 runs (14 to 21 atoms): 98 to 444 s each on 16 vCPUs (AMD EPYC, Intel Xeon).", "relaxation of the lowest candidates by B3LYP-D4 in C-PCM water, in PySCF, 5 runs (2 to 14 atoms): 12 to 65 s each on 4 vCPUs (AMD EPYC, Intel Xeon).", "search by a learned potential (OrbMol-v2) plus a model of solvation, 3 runs (2 to 7 atoms): 11 to 398 s each on 4 vCPUs (AMD EPYC).", "vibrations by B3LYP-D4 in C-PCM water, in PySCF, 3 runs (2 to 7 atoms): 4 to 29 s each on 4 vCPUs (AMD EPYC).", "def2-TZVPD single points in PySCF, in four functionals in SMD water, and in ωB97M-V also in C-PCM and a vacuum, 10 runs (2 to 21 atoms): 5 to 418 s each on 4 vCPUs (AMD EPYC, Intel Xeon)."]}